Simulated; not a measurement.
{"material": "amorphous La₅₃Hf₂₃Zr₁₇Si₇ oxide", "nominal_atomic_percent": {"Hf": 8.41, "La": 19.38, "O": 63.44, "Si": 2.56, "Zr": 6.22}, "how_its_cells_were_made": "The learned potential PET-MAD-S 1.6 cooled 6 melts of about 103 atoms (starting temperature 3600 to 4400 K) at 80 to 97 K/ps, with its pressure corrected to DFT's, to 45% of their starting temperature, and then to 300 K in a few ps. VASP, in r²SCAN+rVV10 without spin, then relaxed each glass's atoms and volume at 0 K. Springs kept the hot anions from pairing. So fast a quench leaves more disorder than a real glass has, and the composition may really crystallise or unmix.", "cell": "Number 5 of 6. One cell's values scatter about the glass's.", "atoms_in_the_cell": {"Hf": 9, "La": 20, "O": 66, "Si": 2, "Zr": 7}, "structure": {"method": "A learned potential's quench, last relaxed in r²SCAN+rVV10 by our DFT code.", "cubic_cell_side_angstrom": 11.561, "positions_angstrom": {"Hf": [[6.96, 7.77, 8.25], [3.37, 4.15, 10.5], [8.19, 9.22, 11.43], [7.32, 9.67, 5.71], [0.67, 3.5, 0.72], [10.63, 3.58, 5.89], [4.19, 10.26, 3.36], [1.57, 9.95, 1.27], [3.32, 7.58, 9.0]], "La": [[10.44, 0.42, 0.32], [9.27, 6.67, 5.55], [6.77, 0.68, 1.82], [4.86, 9.68, 11.34], [6.44, 6.01, 10.91], [2.28, 11.26, 9.52], [1.2, 8.88, 6.14], [7.71, 1.62, 5.76], [6.04, 1.49, 9.86], [4.33, 7.46, 5.52], [0.88, 0.84, 3.87], [10.39, 6.42, 2.26], [11.49, 8.69, 10.06], [4.94, 4.15, 7.44], [4.42, 11.02, 6.96], [2.45, 6.73, 0.93], [1.74, 5.01, 4.4], [6.83, 7.79, 2.74], [10.82, 0.26, 7.21], [0.48, 4.96, 8.81]], "O": [[3.05, 9.23, 7.83], [8.16, 7.86, 9.88], [6.57, 8.05, 0.47], [0.38, 1.88, 5.92], [1.27, 7.11, 8.7], [0.76, 1.59, 1.44], [3.66, 5.95, 3.04], [8.97, 9.01, 1.75], [5.19, 3.7, 3.15], [9.72, 10.18, 10.58], [7.82, 2.7, 3.15], [0.33, 10.04, 8.21], [4.99, 1.51, 0.59], [5.84, 8.83, 6.95], [7.07, 10.84, 11.3], [0.63, 10.65, 11.15], [7.05, 5.82, 7.82], [8.43, 8.52, 7.01], [11.4, 10.64, 5.18], [10.87, 8.08, 4.23], [6.1, 6.11, 4.81], [5.39, 7.99, 9.55], [8.74, 11.03, 4.98], [8.35, 8.57, 4.33], [0.8, 5.06, 2.02], [10.14, 3.22, 1.8], [8.39, 5.91, 3.44], [2.6, 8.72, 10.65], [3.94, 1.72, 7.91], [5.75, 9.22, 4.4], [8.92, 5.62, 0.64], [4.14, 6.39, 7.58], [10.9, 5.11, 4.57], [2.89, 1.04, 5.56], [4.7, 11.17, 9.45], [0.86, 4.13, 6.68], [1.43, 4.98, 11.0], [3.3, 3.69, 5.72], [6.94, 2.68, 7.91], [10.12, 2.27, 4.31], [0.55, 8.1, 0.93], [6.66, 11.39, 6.66], [8.34, 4.21, 5.67], [10.85, 3.26, 10.82], [2.64, 3.94, 8.63], [11.49, 10.55, 2.36], [2.73, 2.51, 3.06], [10.07, 5.12, 7.41], [5.91, 3.02, 5.4], [3.19, 9.67, 5.05], [3.22, 8.89, 1.99], [2.59, 11.35, 2.66], [5.67, 10.18, 1.98], [2.97, 11.22, 0.24], [5.24, 3.81, 9.93], [1.02, 1.28, 8.39], [8.18, 4.42, 9.89], [9.29, 0.71, 2.37], [3.82, 6.15, 10.57], [8.0, 2.01, 0.03], [2.05, 6.95, 5.36], [2.32, 2.51, 11.25], [5.11, 0.56, 3.79], [5.98, 5.62, 1.71], [3.72, 4.34, 1.01], [9.55, 2.42, 7.28]], "Si": [[4.61, 4.89, 2.23], [9.37, 2.27, 2.89]], "Zr": [[10.0, 9.81, 3.72], [9.03, 3.73, 11.55], [3.1, 1.43, 1.25], [6.99, 4.52, 4.1], [8.31, 4.15, 7.94], [2.14, 2.39, 7.08], [4.19, 2.28, 4.47]]}}, "density": {"method": "The volume that VASP's r²SCAN+rVV10 gave after the learned potential's quench.", "known_error": "It was 4% from the measured density (root mean square) in 45 oxide glasses and dense films.", "g_per_cm3": 6.59}, "thermal_conductivity": {"method": "Calculated by the harmonic theory of Allen and Feldman, in r²SCAN+rVV10 without spin, by our plane-wave PAW DFT code. That relaxed the cell's atoms again at its volume, to 0.003 eV/Å, and found its force constants by perturbation theory, at 500 eV and Γ. They were interpolated to 4×4×4 wavevectors, with the long-ranged forces of the Born charges. A mode's diffusivity sums its couplings to the others by the heat flux, and we gave that sum's delta function a Gaussian's standard deviation of 0.92 meV, which is four spacings of the lower half of the modes. The modes have Bose–Einstein statistics, and the structure is frozen at every temperature. Anharmonicity, the long free paths of sound waves, any electrons' heat and a film's interfaces are left out.", "known_error": "It usually reads low, and it failed its check on films. For about 55 bulk oxide glasses at room temperature, it gave a median 0.8 of the measured value, and 0.65 to 1.1 for eight in ten. About a quarter of those were measured as diffusivities, which we multiplied by our own heat capacities. For 19 oxide and nitride films the median was 0.8 too, but that range was 0.5 to 1.6, and it predicted the changes between one laboratory's films no better than assuming none. In–Zn and In–Ga–Zn oxides read 0.45 to 0.75, and no oxide of Hf or Zr could be checked. Other temperatures are nearly unchecked, and the cold values can be much lower still, as Si₃N₄'s was at 100 K.", "at_300_k_w_per_m_k": 0.73, "along_x_y_and_z_at_300_k_w_per_m_k": [0.748, 0.691, 0.751], "by_temperature_w_per_m_k": {"100 K": 0.395, "150 K": 0.53, "200 K": 0.623, "250 K": 0.687, "300 K": 0.73, "400 K": 0.781, "500 K": 0.809, "600 K": 0.825}}, "dielectric_response": {"method": "Perturbation theory in r²SCAN+rVV10 by our DFT code, on a shifted 2×2×2 mesh, with the ions' part from the harmonic modes at Γ. One soft mode can dominate that part in a cell.", "known_error": "These weren't themselves checked against measurements. In 356 oxide cells both constants were a median 2% above those of a method in VASP, whose static constant erred by about 25% against measured oxides. That one was 1.6 to 1.8 times too high for five of nine films with much La or Zr, and only 0.4 to 0.6 of the four highest measured constants, those of Nb₂O₅, SrTa₂O₆, LaLuO₃ and a bismuth borate.", "electronic_dielectric_constant": 4.18, "static_dielectric_constant": 22.4, "mean_born_charges_e": {"Hf": 4.69, "La": 4.13, "O": -2.51, "Si": 3.33, "Zr": 4.93}}, "run_times": ["r²SCAN+rVV10 relaxation, perturbation theory with a field and Allen–Feldman sums in our DFT code (104 atoms): 806 s on 16 vCPUs (AMD EPYC)."]}